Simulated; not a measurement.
{"formula": "NaRa4B3N6", "space_group": "Im-3m", "property": "refractive index and optical absorption", "method": {"name": "r²SCAN by independent particles, moved to HSE06's gap, without excitons, local fields, phonons or spin–orbit coupling", "program": "dft", "known_error": "In our tests on 54 crystals with direct gaps over 1.2 eV, it missed the refractive index measured below the gap by 3% on average, while Abbe numbers were about a quarter too high, and absorption near the edge was often only half the measured."}, "notes": ["The onsets share the error of HSE06's gap. In our tests on 150 semiconductors to which it gave 1 to 4 eV, HSE06 missed the measured gap by 0.3 eV on average, and was up to about 1 eV too narrow in ionic ones.", "The remaining notes are on the crystal's structure and ground state.", "Nearly all the compounds of Ra from which the hull is built are copies of like elements' compounds, so a missing competing phase is likelier than usual.", "The gap in r²SCAN is typically 20 to 30% too narrow, by our tests.", "With spin–orbit coupling a gap in r²SCAN is usually too narrow, so it needn't be nearer the real one than the gap without."], "caution": "Some of these results are doubtful; see the notes after them.", "values": {"refractive_index_at_long_wavelengths": 2.01, "electronic_permittivity": 4.04, "refractive_index_at_589_nm": 2.07, "abbe_number": null, "onset_of_direct_absorption_at_1_per_μm_eV": 3.9, "onset_above_band_gap_eV": 1.4, "onset_of_direct_absorption_at_10_per_μm_eV": 4.37, "direct_absorption_at_589_nm_per_μm": 0, "efficiency_of_an_ideal_solar_cell_0.5_μm_thick_by_direct_absorption_percent": 0.1}, "structure": {"cell": {"a": 8.112}, "sites": [["Na", "2a", 0, 0, 0], ["Ra", "8c", 0.25, 0.25, 0.25], ["B", "6b", 0, 0.5, 0.5], ["N", "12e", 0.3335, 0, 0]], "relaxed_in": "r²SCAN", "starting_structure": "a calculated one, made by putting other elements into a structure from the Materials Project or the Crystallography Open Database, with its cell estimated from like compounds, by learned potentials and a fit to DFT's volumes"}, "ground_state": {"method": "r²SCAN", "program": "dft", "energy_above_hull_meV_per_atom": 0, "magnetic_order": "none"}, "notes_on_the_results": {"notes": ["Every transition is moved up by 0.67 eV, which makes the least direct gap 3.73 eV, as in HSE06. The band gap in HSE06 is 2.50 eV, and without phonons nothing is absorbed between the two.", "The transition across r²SCAN's least direct gap, at H, is weak: its Kane energy 2|p|²/m is 0.02 eV, as a mean over polarisations. Several states lie at each end, and the Kane energy is summed over those at one end. The first transition at that point whose mean Kane energy is 1 eV or more lies 0.21 eV higher.", "Up to 11 eV, the mean ε₂, smoothed by 0.1 eV, has peaks of 5.7 at 8.2 eV and 7.2 at 9.0 eV.", "The index rises by 0.0456 from 656 to 486 nm, for an Abbe number of 23.4, which doesn't count, since with phonons the crystal would absorb some of that light across its indirect gap.", "Sunlight (AM1.5G) offers 6.3 mA/cm² above the band gap of 2.50 eV, of which a film 500 nm thick on a mirror, with no reflection at its front, absorbs 0.1 by direct transitions. With only the radiative loss of a perfect absorber with that gap, a film's efficiency would be 0.1%. With so indirect a gap a real film also absorbs with a phonon's help, as silicon does, and could be far more efficient.", "Spin–orbit coupling, which is left out, narrows the least direct gap by 0.21 eV, and may move the onsets by as much."]}, "run_times": {"this_property": ["HSE06 single point (14 atoms, 32 k-points): 14 s on 16 vCPUs (AMD EPYC).", "r²SCAN single point with independent-particle optics, 2 runs (14 atoms, 4×4×4 k-mesh): 17 s (1 k-point for the optics, 46 empty bands) and 1.9 min (73 empty bands, k·p interpolation between the k-points) on 4 vCPUs (AMD EPYC).", "Together these used 13 vCPU-minutes."]}}